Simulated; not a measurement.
{"step": "NH2N* → NH2* + N*", "face": "Mo(321)", "about": "Part of a network of reactions for the thermal atomic layer deposition of Mo on itself. The slab was cut from the crystal at rev-vdW-DF2's lattice (a = 3.149 Å), and is 8.2 Å thick, with its lowest 45% of atoms held. It has narrow (110) terraces, between close-packed steps. In rev-vdW-DF2's tests of this slab with Cl, CO and an adatom, a finer k-mesh than the energies' moved an energy of adsorption by up to 0.02 eV (0.9%), a wider cell (where the site was the same) by 0.010 eV (0.5%), and more held layers by 0.007 eV (0.4%), where the percentages are of those energies' mean size.", "method": "Plane-wave PAW DFT in our DFT code. rev-vdW-DF2 made the structures and vibrations, from starts that learned potentials proposed, and r²SCAN+rVV10, optB88-vdW and RPBE are single points on those structures. optB88-vdW is close kin to rev-vdW-DF2, so their agreement shows little, and RPBE has no dispersion, so it binds large fragments too weakly. A star marks what is adsorbed. Each fragment is alone in its cell on a clean face, where a film that grows is crowded and rough. Energies are electronic, with no zero-point energy unless they say so. The slab is Mo66, with its lowest 30 atoms held, in a cell of 1.11 nm² by 25 Å, with a dipole correction. Its k-mesh is 2×2 shifted for structures and 3×3 for energies, which are extrapolated from a Gaussian smearing of 0.2 eV. Each energy had a search for lower electronic states. rev-vdW-DF2's also tested for a magnet, and the other methods have spin only where it found one. Wavenumbers are with the slab held still, so by the reduced mass the stretch of a bond to one of its atoms is too low, by up to about half where that atom is much the lighter. Reactants and products are each at their lowest found, and apart, from runs that aren't among those timed here. Atoms count as bonded within 1.22 times the sum of their covalent radii plus 0.1 Å, and hollows of different stacking aren't told apart.", "search": "The learned potential PET-MAD began 18 scans and 40 guesses with the bonds half made, and refined the lowest, which it also tried at 24 other places. Another learned potential climbed from 32 copies of the lowest tops. DFT tried 3 of the lowest paths, and a lower one may exist. Moves between sites and conformers are taken to be faster than the step. One calculator jumped between all these structures, which is the likely cause of any warning on its trajectory's energy.", "known_errors": ["Against 15 barriers of small molecules on Ru, Rh, Ir and NiAl, derived from measurements (three are those of functionals that match molecular beams, one of them RPBE), the mean absolute error was 0.41 eV (46% of the mean size) in rev-vdW-DF2, 0.50 (55%) in r²SCAN+rVV10, 0.35 (39%) in optB88-vdW and 0.16 (18%) in RPBE. On average rev-vdW-DF2 put the 7 from the gas 0.56 eV (77%) too low, the 5 splittings on the surface 0.29 eV (31%) too low and the 3 recombinations 0.28 eV (22%) too high. In rev-vdW-DF2, 29 differences between them of over 0.2 eV (0.87 on average) were 58% off, and 86% had the right sign. So rev-vdW-DF2 missed our pass mark (0.2 eV and 25%, with differences under 50% off and 85% right in sign). RPBE met it. Trends between faces are barely tested. No measured case had a halogen, a precursor or a large ligand, or was on Mo or a silicide.", "A random 162 steps were searched again on PET-MAD alone, about three times as hard and from another seed. In rev-vdW-DF2 its top was over 0.1 eV lower (about 14% of a typical barrier) in 24, and that much higher in 11. Only 10 of the lower ones were converged saddles that lead to the products, and those were at most 0.5 eV lower.", "As a test of the program alone, VASP made r²SCAN+rVV10 single points on the same structures for 1099 steps of smaller fragments without spin. Its barriers differed from our DFT code's by a mean 0.004 eV (0.6% of their mean size), and by at most 0.03."], "outcome": "The top is a saddle that was converged on DFT's forces, with a negative curvature along its mode. DFT relaxations from its two sides gave the structures before and after it. Those could stop at 0.05 eV/Å, so either may be a shelf and no true minimum.", "top_above_the_reactants_eV": {"rev-vdW-DF2": 0.49, "r²SCAN+rVV10": 0.56, "optB88-vdW": 0.46, "RPBE": 0.62, "range": "0.16 eV, 30% of their mean size (0.10 eV without RPBE)"}, "reaction_energy_eV": {"rev-vdW-DF2": -2.34, "r²SCAN+rVV10": -2.53, "optB88-vdW": -2.4, "RPBE": -2.43, "range": "0.19 eV, 8% of their mean size (0.19 eV without RPBE)", "signs": "agree"}, "rates": {"about": "By transition-state theory, at kT/h over the highest in free energy of the top and the two sides, with no tunnelling, diffusion or count of equivalent paths. Where two fragments meet, a constant is per site, and is to be multiplied by both coverages. The adsorbate's atoms vibrate harmonically on a rigid slab, with imaginary modes and those under 50 cm⁻¹ raised to that, which understates the entropy of what is loosely bound.", "°C": [200, 300, 400], "forward": {"rev-vdW-DF2_zero_point_change_to_the_top_eV": -0.09, "rev-vdW-DF2_prefactor_over_the_top_at_300_°C_per_s": "1.4e+13", "log10_rate_constant_per_s": {"rev-vdW-DF2": [8.8, 9.6, 10.2], "r²SCAN+rVV10": [8.0, 9.0, 9.7], "optB88-vdW": [9.1, 9.9, 10.4], "RPBE": [7.4, 8.5, 9.3], "range": [1.7, 1.4, 1.1], "range_without_RPBE": [1.1, 0.9, 0.7]}}, "backward": {"rev-vdW-DF2_zero_point_change_to_the_top_eV": -0.02, "rev-vdW-DF2_prefactor_over_the_top_at_300_°C_per_s": "8.3e+12", "log10_rate_constant_per_s": {"rev-vdW-DF2": [-17.1, -11.8, -8.1], "r²SCAN+rVV10": [-19.9, -14.1, -10.1], "optB88-vdW": [-17.4, -12.0, -8.3], "RPBE": [-19.4, -13.7, -9.7], "range": [2.8, 2.3, 2.0], "range_without_RPBE": [2.8, 2.3, 2.0]}}}, "in_rev-vdW-DF2": {"apart": {"NH2N*": "N to 3 Mo; N to 1 Mo", "NH2*": "N to 2 Mo", "N*": "N to 3 Mo"}, "along_the_path": {"before": {"eV_against_the_top_on_the_structures_mesh": -0.22, "parting_N1–N2_Å": 1.47, "bonded": "N to 3 Mo; N to 1 Mo"}, "top": {"eV_against_the_top_on_the_structures_mesh": 0.0, "parting_N1–N2_Å": 1.77, "bonded": "N to 3 Mo; N to 1 Mo"}, "after": {"eV_against_the_top_on_the_structures_mesh": -1.29, "parting_N1–N2_Å": 2.54, "bonded": "N to 3 Mo (×2)"}}, "at_the_top": {"bonds_to_the_slab_Å": {"N1–Mo(s)": [1.99, 2.04, 2.18], "N2–Mo(s)": [2.25]}, "own_bonds_Å": {"N1–N2": 1.77, "N2–H3": 1.03, "N2–H4": 1.03}, "bader_charge_e": -1.12, "bader_charges_e": {"N1": -1.0, "N2": -0.87, "H3": 0.37, "H4": 0.37}, "work_function_eV": {"clean": 4.45, "with_it": 4.2}, "d_band_centre_of_the_bonded_atoms_when_clean_eV": -0.18, "largest_move_of_a_slab_atom_Å": 0.21, "wavenumbers_cm-1": "534i 130 247 317 404 479 560 883 913 1458 3265 3380", "structure_Å": "N1 0.00 0.00 0.61; N2 0.81 1.52 1.01; H3 0.10 1.92 1.64; H4 1.59 1.17 1.58; Mo(s) 0.32 0.65 -1.45; Mo(s) -1.91 -0.08 0.04; Mo(s) 0.40 -1.92 0.03; Mo(s) 1.24 3.02 -0.60"}}, "run_times": ["a search for a fragment's poses with the learned potential PET-MAD (70 atoms): 148 s on 16 vCPUs (AMD EPYC).", "a search for a step's saddles with the learned potential PET-MAD (70 atoms): 675 s on 16 vCPUs (AMD EPYC).", "rev-vdW-DF2 search for a saddle and its ends in our DFT code, with the learned potential PET-MAD choosing the steps (70 atoms): 1,069 s on 16 vCPUs (AMD EPYC).", "rev-vdW-DF2 relaxation of a slab in our DFT code (66 atoms): 29 s on 16 vCPUs (AMD EPYC).", "rev-vdW-DF2 single point on a slab in our DFT code, with a search for lower electronic states, 3 runs (66 to 70 atoms): 16 to 442 s each on 16 vCPUs (AMD EPYC).", "r²SCAN+rVV10 single point on a slab in our DFT code, with a search for lower electronic states, 2 runs (66 to 70 atoms): 117 to 234 s each on 16 vCPUs (AMD EPYC).", "optB88-vdW single point on a slab in our DFT code, with a search for lower electronic states, 2 runs (66 to 70 atoms): 36 to 81 s each on 16 vCPUs (AMD EPYC, Intel Xeon).", "RPBE single point on a slab in our DFT code, with a search for lower electronic states, 2 runs (66 to 70 atoms): 34 to 61 s each on 16 vCPUs (AMD EPYC).", "searches for saddles and their ends with a learned potential, and not DFT (70 atoms): 6 s on one shared H100.", "rev-vdW-DF2 force constants of an adsorbate by finite differences in our DFT code (70 atoms): 630 s on 16 vCPUs (AMD EPYC)."]}